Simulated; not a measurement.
{"formula": "Ba8RuAg2", "space_group": "C2/m", "property": "Bader charges", "method": {"name": "r²SCAN+rVV10, with Bader's analysis of the density", "program": "our DFT code", "known_error": "In our tests on over 100 crystals, our DFT code's and VASP's mean charges of an element differed by 0.01 e in the median, and by about 0.3 e at most, in perchlorates, where our DFT code's match a calculation with all the electrons."}, "notes": ["Sites are numbered by element in the order of the structure's list, and are given only where an element's atoms differ by 0.05 e or more.", "A Bader charge is not an oxidation state: in a salt it's usually smaller, and in an alloy it also counts how the atoms share the space.", "Our own script averages the atoms' charges, and gives any maximum of the density on a bond between two like atoms of a non-metal or metalloid to those atoms.", "Electrons between the atoms, as in an electride, count as an atom's unless the density has a maximum there."], "caution": "The crystal's structure or ground state is in some doubt; see the notes after the results.", "values": {"mean_charges_e": {"Ba": 0.57, "Ru": -1.92, "Ag": -1.32}, "charges_of_unlike_sites_e": {"Ba1": 0.6, "Ba2": 0.5, "Ba3": 0.58}, "mean_basin_volumes_Å3": {"Ba": 50.3, "Ru": 40.6, "Ag": 44.6}}, "structure": {"cell": {"a": 15.134, "b": 8.203, "c": 8.577, "beta": 91.28}, "sites": [["Ba", "4i", 0.195, 0, 0.9007], ["Ba", "4i", 0.2951, 0, 0.4108], ["Ba", "8j", 0.0365, 0.2477, 0.2334], ["Ru", "2a", 0, 0, 0], ["Ag", "4i", 0.0919, 0, 0.5453]], "relaxed_in": "r²SCAN+rVV10", "starting_structure": "a calculated one from the Alexandria database"}, "ground_state": {"method": "r²SCAN+rVV10", "program": "our DFT code", "energy_above_hull_meV_per_atom": 90, "magnetic_order": "none", "kind_of_order_is_decided_in_this_method": false}, "notes_on_the_results": {"notes": ["The remaining notes are on the crystal's structure and ground state.", "No moments are counted, by the atomic spheres and the net moment, but the run that gives the ground state's energy is spin-polarised, which the real crystal may not be. Its spin density's absolute value adds up to 0.25 μB per atom. Other results here may be for a state without spin. A rougher run with a net moment of 1 μB held in the primitive cell lay 7.7 meV per atom lower, so a state with moments probably lies lower."]}, "run_times": {"this_property": ["Our DFT code, r²SCAN+rVV10 single point with Bader charges (11 atoms, 180 k-points, spin-polarised): 2.8 min on 16 vCPUs (Intel Xeon)."]}}